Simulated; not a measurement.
{"subject": "Segregation of F to the coincidence interface of Cu(001) with TiN(001)", "series": ["Guests at the coincidence interface of Cu(001) with TiN(001), in which the guest changes", "F at the interfaces of Cu (fcc), in which the other material or the faces that meet changes"], "method": "Plane-wave PAW r²SCAN, at a cutoff of 570 eV, with no spin–orbit coupling, zero-point energy or entropy. The periodic cell has 177 sites and one guest for every 0.83 nm² of the interface, 9.1 Å from its images. Its size is fixed, and its second interface, whose atoms are held, is 15.0 Å away across the Cu. The learned potential PET-MAD proposed forms at the interface from 76 starts. r²SCAN relaxed 8 of those forms, mostly the likeliest to be lowest. The perfect crystal, in a cell of 108 sites, was searched likewise. The starts had the guest both on sites and in holes, and an atom that it replaces goes to the perfect crystal. A guest beside a vacancy wasn't tried, and a large one may lie lower there. Nor was it tried on the sites of the TiN or inside that, where it may lie lower. Relaxations ran to 0.015 eV/Å, looser than the program's default, on 5 k-points with a Gaussian smearing of 0.25 eV. Each energy is a single point on 30 k-points, at a smearing of 0.15 eV, with a search for lower electronic states, extrapolated to no smearing. In those the program solves a few k-points and interpolates to the rest, which isn't its default, and the search's trials take a coarser mesh. The other cells' meshes are about as dense. The other methods are such single points on r²SCAN's lowest structures, scaled to their own volume of Cu: PBEsol (510 eV, lengths × 0.9964) and RPBE (510 eV, lengths × 1.0269). Neighbours are an element's atoms up to 1.25 times as far as its nearest. A segregation energy is a form's energy less that of the guest's lowest form in the perfect crystal, so a negative one means that the interface binds it. Whether the guest would dissolve or precipitate isn't tested.", "known_errors": "In our tests on 6 cases at interfaces, twice the area moved the lowest segregation energy by 0.04 eV on average (8% of the mean size, and at most 0.11 eV), and the change in the work of separation by 0.07 eV on average (8% of the mean size, and at most 0.18 eV). Harder searches on other potentials found a form over 0.05 eV lower, in the bulk or at the interface, in none of 20 random cases, and on the faces in 4 of 20. None of those tests had a compound wire or SiO2. ", "lab_check": "Too few measurements could be compared to pass or fail our segregation energies at interfaces. Against the only one, a loosely measured enthalpy at Al's interface with Al₂O₃, r²SCAN bound the guest too weakly, by 57% of the measured size.", "clean_interface": {"method": "r²SCAN", "surface_cells_of_wire_and_partner": [13, 9], "angle_between_their_shortest_lattice_vectors_deg": 33.7, "wire_strain_percent": 0, "partner_principal_strains_percent": [1.5, 1.5], "wire_thickness_A": 15.0, "partner_thickness_A": 8.6, "wire_atoms_in_a_full_layer": 13, "wire_atoms_added_at_the_interface": 1, "wires_outer_layers": [{"atoms": 14, "spacing_from_the_partners_first_layer_A": 2.32}], "pairs_across_the_interface": {"Cu-N": {"shortest_A": 1.99, "within_2.44_A": {"pairs_per_nm2": 7.2, "mean_A": 2.01}}, "Cu-Ti": {"shortest_A": 2.67, "within_3.5_A": {"pairs_per_nm2": 45.7, "mean_A": 2.96}}}, "work_of_separation_J_m2": 1.44, "parted_face": "The faces keep the interface's own arrangement or number of atoms, so they aren't both perfect.", "work_of_adhesion_against_a_perfect_face_J_m2": 1.32, "work_of_parting_one_layer_within_the_wire_J_m2": 2.85, "found_by": "learned potentials' searches over translations and the number of the wire's atoms, with the lowest forms relaxed in r²SCAN. The orientation and termination were chosen, and the interface was kept sharp."}, "in_the_perfect_crystal": [{"form": "in place of Cu", "r²SCAN": {"site_without_the_guest": {"neighbours": "12 Cu at a mean 2.53 Å", "Voronoi_volume_A3": 11.4}, "guest_off_that_site_A": 0.41, "guest_to_neighbours_A": {"Cu": [2.27, 2.3, 2.31, 2.34, 2.56, 2.56, 2.62, 2.62, 2.81, 2.83, 2.84]}, "guest_Voronoi_volume_A3": 11.7, "largest_move_of_the_host_A": 0.05, "guest_Bader_charge_e": -0.75}}, {"form": "interstitial", "r²SCAN": {"nearest_site_of_the_clean_cell_A": 1.54, "guest_to_neighbours_A": {"Cu": [1.92, 1.92, 1.93, 1.93]}, "guest_Voronoi_volume_A3": 9.8, "largest_move_of_the_host_A": 0.38, "guest_Bader_charge_e": -0.76, "above_the_lowest_eV": 0.9}}], "at_the_interface": [{"form": "in place of Cu, 0.8 Å from the plane", "such_places_per_nm2": 2.41, "r²SCAN": {"site_without_the_guest": {"neighbours": "9 Cu at a mean 2.54 Å, 1 Ti at a mean 2.67 Å and 4 N at a mean 3.41 Å", "Voronoi_volume_A3": 12.7}, "guest_off_that_site_A": 0.85, "guest_to_neighbours_A": {"Ti": [1.95], "Cu": [2.25, 2.44, 2.51, 2.61]}, "guest_Voronoi_volume_A3": 12.9, "largest_move_of_the_host_A": 0.22, "guest_Bader_charge_e": -0.79, "segregation_energy_eV": -2.18}}, {"form": "in place of Cu, 0.8 Å from the plane", "such_places_per_nm2": 2.41, "r²SCAN": {"site_without_the_guest": {"neighbours": "9 Cu at a mean 2.48 Å and 1 Ti at a mean 2.69 Å", "Voronoi_volume_A3": 11.8}, "guest_off_that_site_A": 0.77, "guest_to_neighbours_A": {"Ti": [1.97], "Cu": [2.39, 2.39, 2.41, 2.43, 2.78, 2.84, 2.98]}, "guest_Voronoi_volume_A3": 12.3, "largest_move_of_the_host_A": 0.19, "guest_Bader_charge_e": -0.8, "segregation_energy_eV": -2.11}}, {"form": "in place of Cu, 0.8 Å from the plane", "such_places_per_nm2": 2.41, "r²SCAN": {"site_without_the_guest": {"neighbours": "8 Cu at a mean 2.52 Å, 1 N at a mean 2.57 Å and 3 Ti at a mean 3.12 Å", "Voronoi_volume_A3": 12.7}, "guest_off_that_site_A": 1.09, "guest_to_neighbours_A": {"Ti": [1.95], "Cu": [2.3, 2.51, 2.65, 2.65, 2.71, 2.76]}, "guest_Voronoi_volume_A3": 13.5, "largest_move_of_the_host_A": 0.84, "guest_Bader_charge_e": -0.78, "segregation_energy_eV": -1.96}}, {"form": "off its site, 0.8 Å from the plane, with one Cu site left empty 1.6 Å away", "such_places_per_nm2": 2.41, "r²SCAN": {"site_without_the_guest": {"neighbours": "1 N at a mean 1.99 Å, 7 Cu at a mean 2.53 Å and 4 Ti at a mean 2.93 Å", "Voronoi_volume_A3": 12.0}, "guest_off_that_site_A": 1.58, "guest_to_neighbours_A": {"Ti": [1.98], "Cu": [2.19, 2.27, 2.47, 2.65, 2.72]}, "guest_Voronoi_volume_A3": 12.8, "largest_move_of_the_host_A": 0.62, "guest_Bader_charge_e": -0.8, "segregation_energy_eV": -1.88}}, {"form": "interstitial, 0.8 Å from the plane", "such_places_per_nm2": 1.2, "r²SCAN": {"nearest_site_of_the_clean_cell_A": 1.35, "guest_to_neighbours_A": {"Ti": [1.99], "Cu": [2.15, 2.15, 2.68, 2.69]}, "guest_Voronoi_volume_A3": 11.9, "largest_move_of_the_host_A": 0.98, "guest_Bader_charge_e": -0.8, "segregation_energy_eV": -1.86}}, {"form": "interstitial, 0.8 Å from the plane", "such_places_per_nm2": 2.41, "r²SCAN": {"nearest_site_of_the_clean_cell_A": 1.88, "guest_to_neighbours_A": {"Ti": [2.02], "Cu": [2.24, 2.26, 2.28, 2.45, 2.48, 2.53], "N": [2.77, 2.81, 2.95, 3.02]}, "guest_Voronoi_volume_A3": 11.1, "largest_move_of_the_host_A": 0.63, "guest_Bader_charge_e": -0.81, "segregation_energy_eV": -1.81}}, {"form": "off its site, 0.8 Å from the plane, with one Cu site (the roomiest) left empty 1.8 Å away", "such_places_per_nm2": 2.41, "r²SCAN": {"site_without_the_guest": {"neighbours": "13 Cu at a mean 2.70 Å", "Voronoi_volume_A3": 13.3}, "guest_off_that_site_A": 1.8, "guest_to_neighbours_A": {"Ti": [2.07], "Cu": [2.11, 2.29, 2.36, 2.41, 2.47], "N": [2.76, 2.88, 2.99, 3.14]}, "guest_Voronoi_volume_A3": 12.8, "largest_move_of_the_host_A": 0.36, "guest_Bader_charge_e": -0.8, "segregation_energy_eV": -1.11}}, {"form": "in place of Cu, 3.5 Å from the plane (the tightest site)", "such_places_per_nm2": 2.41, "r²SCAN": {"site_without_the_guest": {"neighbours": "11 Cu at a mean 2.51 Å", "Voronoi_volume_A3": 11.5}, "guest_off_that_site_A": 0.81, "guest_to_neighbours_A": {"Cu": [2.07, 2.07, 2.13, 2.32]}, "guest_Voronoi_volume_A3": 11.6, "largest_move_of_the_host_A": 0.91, "guest_Bader_charge_e": -0.77, "segregation_energy_eV": -0.48}}], "lowest_form": {"segregation_energy_eV": {"r²SCAN": -2.18, "PBEsol": -2.06, "RPBE": -1.97}, "agreement": "The methods agree on the sign. In r²SCAN, PBEsol and RPBE the interface binds the guest. They span 0.21 eV, or 10% of the largest."}, "cohesion": {"method": "The cell is parted between its two materials by 13 Å of vacuum, with a dipole correction, and relaxed. The change in the work of separation is the guest's energy on the faces less that in its lowest form at the interface (Rice and Wang's measure), so a positive one strengthens it and a negative one embrittles it. This is ideal brittle parting, with no plasticity, and it matters only as far as the guest gathers there. r²SCAN relaxed 4 of the potential's forms on the faces. The two materials stay joined at the cell's second interface.", "lab_check": "This sort missed its lab check, of the sign of a guest's effect on adhesion. With the guest in the lowest form that counted on either face, r²SCAN (in some cases r²SCAN+rVV10) had the right sign in 12 of 13 cases where it lowers a measured adhesion, and in 6 of 11 where it raises one (3 of 11 before we found values on oxides' faces unsound, and stopped counting them). With the guest kept on the wire's face those were 9 of 13 and 9 of 11. Most of the measurements are loose, and a bare face can be far more reactive than a real one.", "with_the_guest_on_the_face_of_the_wire": {"form": "in the outermost plane of the face of Cu, with one Cu site left empty 2.8 Å away", "r²SCAN": {"site_without_the_guest": {"neighbours": "4 Cu at a mean 2.39 Å"}, "guest_off_that_site_A": 2.82, "guest_to_neighbours_A": {"Cu": [1.95, 1.95]}, "largest_move_of_the_host_A": 0.14, "guest_Bader_charge_e": -0.72, "change_in_work_function_eV": 0.55, "segregation_energy_eV": -3.2}, "change_in_work_of_separation_eV_per_guest": {"r²SCAN": -1.02, "PBEsol": -1.25, "RPBE": -0.91}, "at_this_coverage": {"r²SCAN": {"J_m2": -0.2, "percent_of_the_clean_work": -13.7}}, "agreement": "The methods agree on the sign. In r²SCAN, PBEsol and RPBE it lowers the work of this parting, which isn't the easiest. They span 0.34 eV, or 27% of the largest."}, "with_the_guest_on_the_face_of_the_other_material": {"form": "added, 2.0 Å beyond the outermost plane of the face of TiN", "r²SCAN": {"guest_to_neighbours_A": {"Ti": [1.82]}, "largest_move_of_the_host_A": 0.29, "guest_Bader_charge_e": -0.7, "change_in_work_function_eV": 0.79, "segregation_energy_eV": -3.86}, "change_in_work_of_separation_eV_per_guest": {"r²SCAN": -1.69, "PBEsol": -1.75, "RPBE": -1.68}, "at_this_coverage": {"r²SCAN": {"J_m2": -0.33, "percent_of_the_clean_work": -22.6}}, "agreement": "The methods agree on the sign. In r²SCAN, PBEsol and RPBE it lowers the work of separation of the interface. They span 0.07 eV, or 4% of the largest."}}, "structure": {"about": "The lowest form at the interface, relaxed in r²SCAN, in Å, from the guest outwards. The interface is normal to z.", "cell": [[-7.585, 5.057, 0.0], [-5.057, -7.585, 0.0], [3.792, -2.528, 23.66]], "atoms": "F 0.00 0.00 0.00; Ti -0.03 -0.05 1.95; Cu 0.25 -2.24 -0.13; Cu -0.40 2.41 -0.06; Cu -2.26 0.85 -0.67; Cu -0.93 -0.48 -2.39; N -0.42 2.04 1.93; N 2.10 0.39 1.89; Cu 1.54 -0.27 -2.40; Cu -2.25 -1.66 -0.63; N 0.39 -2.13 1.91; N -2.12 -0.47 1.94; Cu 2.82 0.77 -0.44; Cu 2.59 -1.62 -0.78; Cu -0.95 2.02 -2.37; Cu 1.52 2.30 -1.94; Ti 1.67 2.43 1.96; Ti 2.50 -1.70 1.91; Ti -2.53 1.61 1.96; Ti -1.71 -2.54 1.97; Cu -0.93 -3.00 -2.22; N -0.03 -0.04 4.01; Cu 1.57 -2.94 -2.43; Cu 0.33 0.88 -4.13; Cu -3.46 -0.36 -2.42; Cu -2.68 3.45 -0.14; Cu 1.19 4.22 -0.01; Cu 0.33 -1.69 -4.13; Ti -0.45 2.08 4.02; Ti 2.08 0.37 4.03; Cu 0.74 -4.44 -0.80; Ti 0.40 -2.16 4.02; Ti -2.13 -0.46 4.06; Ti 4.19 0.80 1.93; Cu -1.57 -4.41 -0.11; Cu -3.49 2.14 -2.30; Ti -4.19 -0.88 1.92; Cu -4.59 1.19 -0.07; Cu 4.14 -0.42 -2.29; Ti -0.89 4.25 1.94; Cu -2.20 0.84 -4.16; Ti 0.82 -4.31 1.91; Cu -0.85 4.40 -1.92; N 1.66 2.49 3.98; Cu -2.18 -1.72 -4.14; N 2.50 -1.73 3.96; Cu -4.81 -1.23 -0.66; N -2.55 1.64 4.00; N -1.71 -2.57 4.00; Cu 2.84 0.88 -4.10; Cu -3.48 -2.87 -2.35; Cu 4.06 2.07 -2.28; N 3.76 2.92 1.92; N 1.23 4.59 1.95; N 4.63 -1.32 1.91; N 2.94 -3.84 1.93; Cu 0.33 3.36 -4.05; Cu 2.88 -1.65 -4.12; Cu 5.36 0.84 -0.54; Cu -2.18 3.37 -4.08; N 4.19 0.80 3.96; N -0.87 4.18 3.97; N 0.82 -4.26 3.96; N -4.24 -0.88 3.99; Cu 0.27 -4.24 -4.13; Cu 2.83 3.36 -4.07; Cu -0.91 -0.43 -5.92; Ti -0.04 -0.04 6.11; Cu 1.60 -0.42 -5.91; Ti 1.23 4.59 4.01; Ti 3.77 2.92 4.01; Ti 4.61 -1.31 4.00; Ti 2.92 -3.83 4.00; Cu -0.92 2.10 -5.92; Cu -4.72 0.86 -4.16; Cu 1.60 2.11 -5.91; N 2.07 0.39 6.14; N -0.46 2.07 6.14; N 0.39 -2.14 6.14; Cu -4.71 -1.76 -4.18; Cu -6.00 -0.57 -2.58; N -2.14 -0.46 6.18; N 6.29 1.22 1.93; Cu -0.93 -2.97 -5.92; Ti 1.66 2.49 6.10; Cu 1.60 -2.96 -5.91; Ti 2.49 -1.72 6.09; Ti -2.56 1.65 6.12; Ti -1.72 -2.56 6.12; Cu -3.45 -0.44 -5.92; Cu -3.45 2.11 -5.92; Ti 4.18 0.80 6.10; Ti -0.88 4.18 6.10; Cu -3.45 -2.99 -5.93; Ti 0.81 -4.26 6.10; Cu -2.24 5.82 -4.15; Cu 4.11 2.09 -5.92; Ti -4.24 -0.88 6.13; Cu -0.93 4.60 -5.92; Ti 6.30 1.23 4.03; N 3.76 2.91 6.13; Cu 0.35 0.83 -7.71; N 4.60 -1.30 6.13; N 1.23 4.60 6.14; N 2.92 -3.83 6.13; Cu 0.35 -1.70 -7.70; Cu -2.18 0.83 -7.70; Cu -2.18 -1.71 -7.71; N -0.02 -0.05 8.26; Cu 2.87 0.82 -7.71; Cu -3.46 4.62 -5.93; Cu 0.35 3.35 -7.72; Cu -6.00 -0.44 -5.90; Ti 2.07 0.43 8.17; Ti -0.46 2.12 8.18; Ti 0.42 -2.15 8.17; Ti -2.15 -0.46 8.21; Cu -2.18 3.35 -7.71; N 1.65 2.49 8.18; N 2.50 -1.72 8.18; Cu 0.35 -4.24 -7.69; N -1.75 -2.59 8.26; N 6.29 1.23 6.14; Cu 2.87 3.35 -7.72; Cu -4.71 0.82 -7.69; N 4.17 0.81 8.13; Cu -4.72 -1.71 -7.70; N 0.79 -4.25 8.18; Ti 1.22 4.56 8.18; Ti 4.55 -1.29 8.17; Ti 2.87 -3.82 8.17; Ti 3.80 2.91 8.17; Cu -0.91 -0.43 -9.50; Cu -4.71 3.36 -7.70; Cu 1.61 -0.45 -9.49; Cu -0.90 2.08 -9.51; Cu 1.63 2.09 -9.51; Cu -2.18 5.88 -7.70; Cu -0.90 -2.98 -9.49; Cu -3.43 -0.46 -9.49; N 5.04 -3.38 8.26; Cu -3.44 2.09 -9.49; Cu 0.30 -0.37 10.36; Ti 6.28 1.19 8.17; Cu -3.44 -2.97 -9.51; Cu 4.14 2.08 -9.50; Cu -0.91 4.61 -9.51; N 6.70 -0.87 8.18; N 3.31 -5.91 8.26; Cu 0.37 2.11 10.69; Cu -2.06 -2.90 10.36; Cu -2.15 -0.46 10.80; Cu 2.90 -0.48 10.62; Cu -3.42 4.61 -9.50; Cu 0.42 -2.97 10.69; Cu 2.89 2.08 10.62; Cu -5.95 -0.44 -9.48; Cu 0.39 0.80 -11.32; Cu -5.96 2.08 -9.49; Cu 0.34 -1.72 -11.28; Cu 2.87 -3.00 10.69; Cu -2.18 0.84 -11.28; Cu -2.14 -1.74 -11.27; Cu 0.40 4.56 10.69; Cu 2.87 0.79 -11.28; Cu 0.37 3.34 -11.29; Cu 5.46 -0.46 10.62; Cu 0.39 -5.49 10.62; Cu -2.17 3.32 -11.32; Cu 5.35 -3.07 10.36; Cu 2.99 -5.60 10.36; Cu 2.91 3.37 -11.32; Cu -4.66 0.81 -11.28; Cu -4.71 -1.70 -11.32; Cu -4.69 3.37 -11.28; Cu -2.13 5.89 -11.28; Cu -7.21 0.79 -11.28"}, "run_times": ["relaxations with the learned potential PET-MAD, which propose the guest's sites, 4 runs (108 to 177 atoms): 140 to 766 s each on 16 vCPUs (AMD EPYC, Intel Xeon).", "r²SCAN relaxation, 5 runs (108 to 109 atoms): 110 to 409 s each on 8 vCPUs (AMD EPYC).", "r²SCAN single point, with a search for lower electronic states, in the DFT code, 14 runs (108 to 178 atoms): 37 to 124 s each on one H100.", "r²SCAN single point, with a search for lower electronic states, in the DFT code (109 atoms): 39 s on one H200.", "PBEsol stresses of the perfect crystal, for its lattice, in the DFT code (1 atoms): 4 s on 16 vCPUs (AMD EPYC).", "PBEsol single point, with a search for lower electronic states, in the DFT code, 8 runs (108 to 178 atoms): 25 to 62 s each on one H100.", "RPBE stresses of the perfect crystal, for its lattice, in the DFT code (1 atoms): 5 s on 16 vCPUs (AMD EPYC).", "RPBE single point, with a search for lower electronic states, in the DFT code, 8 runs (108 to 178 atoms): 25 to 59 s each on one H100.", "r²SCAN relaxation, 13 runs (177 to 178 atoms): 296 to 1,188 s each on 16 vCPUs (AMD EPYC, Intel Xeon, Intel Xeon 6975P-C).", "r²SCAN relaxation, 8 runs (177 to 178 atoms): 23 to 31 s each on one H100.", "r²SCAN single point, with a search for lower electronic states, in the DFT code (177 atoms): 1,442 s on 16 vCPUs (Intel Xeon)."]}